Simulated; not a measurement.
{"formula": "AlSn4Sb5", "space_group": "R3m", "property": "Bader charges", "method": {"name": "r²SCAN+rVV10, with Bader's analysis of the density", "program": "our DFT code", "known_error": "In our tests on over 100 crystals, our DFT code's and VASP's mean charges of an element differed by 0.01 e in the median, and by about 0.3 e at most, in perchlorates, where our DFT code's match a calculation with all the electrons."}, "notes": ["Sites are numbered by element in the order of the structure's list, and are given only where an element's atoms differ by 0.05 e or more.", "A Bader charge is not an oxidation state: in a salt it's usually smaller, and in an alloy it also counts how the atoms share the space.", "Our own script averages the atoms' charges, and gives any maximum of the density on a bond between two like atoms of a non-metal or metalloid to those atoms.", "The values leave out spin–orbit coupling.", "The remaining notes are on the crystal's structure and ground state.", "With spin–orbit coupling a gap in r²SCAN+rVV10 is usually too narrow, so it needn't be nearer the real one than the gap without."], "caution": "The crystal's structure or ground state is in some doubt; see the notes after the results.", "values": {"mean_charges_e": {"Al": 1.79, "Sn": 0.33, "Sb": -0.62}, "charges_of_unlike_sites_e": {"Sb1": -0.43, "Sb2": -1.36, "Sb3": -0.22, "Sb4": -0.22, "Sb5": -0.87}, "mean_basin_volumes_Å3": {"Al": 10.3, "Sn": 35.6, "Sb": 43.1}}, "structure": {"cell": {"a": 4.357, "c": 68.837}, "sites": [["Al", "3a", 0, 0, 0], ["Sn", "3a", 0, 0, 0.1952], ["Sn", "3a", 0, 0, 0.3873], ["Sn", "3a", 0, 0, 0.6079], ["Sn", "3a", 0, 0, 0.8005], ["Sb", "3a", 0, 0, 0.1543], ["Sb", "3a", 0, 0, 0.3463], ["Sb", "3a", 0, 0, 0.5477], ["Sb", "3a", 0, 0, 0.7398], ["Sb", "3a", 0, 0, 0.9619]], "relaxed_in": "r²SCAN+rVV10", "starting_structure": "a calculated one from the Alexandria database"}, "ground_state": {"method": "r²SCAN+rVV10", "program": "our DFT code", "energy_above_hull_meV_per_atom": 127, "magnetic_order": "none"}, "notes_on_the_results": {"notes": ["The basins leave out 2% of the cell, where the density is under 0.001 electrons per bohr³.", "The remaining notes are on the crystal's structure and ground state.", "In r²SCAN+rVV10, a gap as narrow as this crystal's is often half the real one, or less."]}, "run_times": {"this_property": ["Our DFT code, r²SCAN+rVV10 single point with Bader charges (10 atoms, 169 k-points): 41 s on 4 vCPUs (AMD EPYC)."]}}